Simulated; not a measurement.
{"formula": "SrCrO3", "space_group": "P4/mmm", "property": "magnetic ordering temperature, exchange couplings and magnons", "method": {"name": "r²SCAN linear response, with a classical Monte Carlo", "program": "The DFT code and UppASD 6.0.2"}, "notes": ["These values belong to the calculated collinear order, which may well not be the real one, and another order would have others.", "The spins are turned slightly, with all the electrons free to relax, and the energy is mapped on E = −Σ J e·e over pairs of unit vectors, so a positive J favours parallel spins.", "The response leaves out the U with which the crystal was relaxed.", "The Curie–Weiss temperature is much rougher than an ordering temperature, and can have the wrong sign where couplings compete.", "A coupling's neighbours are the number of such pairs that an atom of its first site has, on average.", "The remaining notes are on the crystal's structure and ground state.", "r²SCAN+U can choose the wrong magnetic order, or give one to a crystal that really has none.", "With a U, an order of the d orbitals can distort a crystal far more than it really does."], "caution": "Some of these results are doubtful; see the notes after them.", "values": {"neel_temperature_K": 244, "mean_field_temperature_K": 360, "curie_weiss_temperature_K": -24, "model_keeps_the_order": true, "magnon_bandwidth_meV": 140, "fastest_magnon_speed_km_per_s": 33, "slowest_magnon_speed_km_per_s": 16, "mean_spins_with_what_they_induce_μB": {"Cr": 1.94}, "chief_couplings": [{"pair": "Cr–Cr", "distance_Å": 3.79, "neighbours": 4, "spins": "parallel", "J_meV": 12.3}, {"pair": "Cr–Cr", "distance_Å": 3.88, "neighbours": 2, "spins": "opposed", "J_meV": -18.3}, {"pair": "Cr–Cr", "distance_Å": 5.35, "neighbours": 4, "spins": "parallel", "J_meV": 1.4}, {"pair": "Cr–Cr", "distance_Å": 5.42, "neighbours": 8, "spins": "opposed", "J_meV": -1.7}, {"pair": "Cr–Cr", "distance_Å": 7.57, "neighbours": 4, "spins": "parallel", "J_meV": -1.4}, {"pair": "Cr–Cr", "distance_Å": 7.77, "neighbours": 2, "spins": "parallel", "J_meV": 2.2}, {"pair": "Cr–Cr", "distance_Å": 8.47, "neighbours": 8, "spins": "parallel", "J_meV": -1.6}]}, "measured": ["Measured: Néel temperature 40 K (tetragonal perovskite, approximate; minority tetragonal phase)."], "structure": {"cell": {"a": 3.786, "c": 3.883}, "sites": [["Sr", "1a", 0, 0, 0], ["Cr", "1d", 0.5, 0.5, 0.5], ["O", "1c", 0.5, 0.5, 0], ["O", "2e", 0, 0.5, 0.5]], "relaxed_in": "r²SCAN+U (U = 1 eV on Cr)", "starting_structure": "a calculated one from the Materials Project"}, "ground_state": {"method": "r²SCAN+U", "program": "dft", "energy_above_hull_meV_per_atom": 46, "magnetic_order": "antiferromagnetic", "kind_of_order_is_decided_in_this_method": false}, "notes_on_the_results": {"notes": ["An oxide or a halide without a gap is often a false metal, whose couplings can be far from the real crystal's.", "In this calculation it is a metal.", "All of one atom's couplings add up to: Cr +93.2 meV. In such a sum each counts as positive where it favours this order. The model fades them out between 12 and 24 Å, and each sum is of the faded ones, though the chief couplings are given whole. In the model, parallel spins lie 50 meV per spin above this order, with the structure held.", "In the model this order is stable against every small turn, so no spiral, canting or other order lies lower.", "The magnons are from linear spin-wave theory without anisotropy. The higher magnons would be broadened by the electrons' spin flips.", "The response is on a k-mesh of 1,183 points, with a smearing of 0.1 eV.", "A metal's distant couplings converge slowly. In our test on 142 metals of up to 16 atoms, by the force theorem, a k-mesh 1.5 times as fine, with the couplings faded out by 36 Å, changed the mean-field temperature by a median 1%. It changed those stiffnesses and magnon speeds that we would give as values by a median 3%, and one in ten by over 14%, and it reversed the order's stability against small turns in 9 of the metals.", "The remaining notes are on the crystal's structure and ground state.", "The crystal's structure is within 0.1 Å of space group Pm-3m.", "The crystal's relaxation began in space group Pm-3m with 5 atoms in the primitive cell, and didn't keep that symmetry.", "Another structure of this formula, one built by analogy with a form of SrMoO₃, in space group P4/mmm, which starts out like the crystal and relaxes to a lower minimum, lies 14 meV per atom below the crystal.", "The Cr ions lie on a symmetry axis and, by a rough count from the net moment, may have their d level partly filled. Uniform strains that split it led to no clearly lower state, but no run started from a Jahn–Teller distortion that alternates from ion to ion. So r²SCAN+U could have missed a gap that needs such a distortion, or an order of the orbitals or charges.", "The crystal comes out as a metal with its U, which suits insulators: a U favours moments, and an order of charges or orbitals that would open a gap can be missed."]}, "run_times": {"this_property": ["r²SCAN single point (10 atoms, 128 k-points, spin-polarised, light settings): 8 s on 4 vCPUs (Intel Xeon).", "r²SCAN single point with exchange couplings (10 atoms, 1,183 k-points, spin-polarised): 9.5 min on 4 vCPUs (Intel Xeon).", "UppASD, classical Heisenberg Monte Carlo temperature scan with the model's ground state and spin waves (2 spins and 1,028 couplings per cell, supercells of some thousands of spins): 7.3 min on 2 vCPUs (AMD EPYC).", "Together these used 53 vCPU-minutes."]}}